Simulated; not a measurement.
{"formula": "FrZn4P3", "space_group": "P4/mmm", "property": "orbital make-up of the electronic states", "method": {"name": "r²SCAN, with Löwdin's projections of the states", "program": "our DFT code", "known_error": "In our tests on 61 crystals, our DFT code and VASP agreed within 0.05 eV on a centre and 1 point on a share nine times in ten, but another choice of orbitals often changes a share by 10 to 60% of itself, and typically moves a centre by 0.1 eV, or by 0.3 for an early metal's d and 0.7 for a metal's p."}, "notes": ["Our DFT code projects the states on free atoms' orbitals, made orthogonal by Löwdin's method, and our own script averages over energy, so counts and shares are approximate.", "A shell's centre is the mean energy of the middle 80% of its filled states, over all its element's atoms, and its marks are the means around their 10% and 90% points. Its count includes its share of the bonds, so a formally empty shell has one too.", "In our tests against measurement (in arXiv:1505.05245 and arXiv:2007.11150), r²SCAN put the d states of Zn and Cd 1.6 to 3.2 eV too high.", "Energies are from the valence-band top, and states are counted down to −17 eV. A shell may have gaps between its marks, so its centre is a mean and needn't be a level. Weight in a distant band can pull a mark far out, and the centre too.", "The shares of the highest filled and the lowest empty state are means over any states that are degenerate with them. Those within 0.3 eV can differ, since a flatter band nearby can outweigh that state.", "The values leave out spin–orbit coupling.", "The remaining notes are on the crystal's structure and ground state.", "Rough estimates, from structures that learned potentials relaxed, put some other structures of this formula higher, and DFT didn't calculate them.", "Nearly all the compounds of Fr from which the hull is built are copies of like elements' compounds, so a missing competing phase is likelier than usual."], "caution": "Some of these results are doubtful; see the notes after them.", "structure": {"cell": {"a": 4.069, "c": 10.559}, "sites": [["Fr", "1a", 0, 0, 0], ["Zn", "4i", 0, 0.5, 0.3514], ["P", "1b", 0, 0, 0.5], ["P", "2h", 0.5, 0.5, 0.2316]], "relaxed_in": "r²SCAN", "starting_structure": "a guess, made by putting other elements into another crystal's structure, with its cell estimated from like compounds, by learned potentials and a fit to DFT's volumes"}, "values": {"filled_shells": {"Zn 3d": {"electrons_per_atom": 10.0, "centre_eV": -7.38, "lower_mark_eV": -7.8, "upper_mark_eV": -6.9}, "P 3p": {"electrons_per_atom": 4.7, "centre_eV": -2.79, "lower_mark_eV": -6.6, "upper_mark_eV": -0.8}}, "shares_within_0.3_eV_of_the_valence_band_top_percent": {"P 3p": 90, "Zn 3d": 6, "the rest": 4}, "shares_within_0.3_eV_of_the_conduction_band_bottom_percent": {"P 3p": 4, "Zn 3d": 1, "the rest": 95}, "shares_of_the_highest_filled_state_percent": {"P 3p": 92, "Zn 3d": 6, "the rest": 2}, "shares_of_the_lowest_empty_state_percent": {"Zn 3d": 1, "the rest": 99}}, "ground_state": {"method": "r²SCAN", "program": "our DFT code", "energy_above_hull_meV_per_atom": 0, "magnetic_order": "none"}, "notes_on_the_results": {"notes": ["The rest of the states lies in shells that aren't named, such as most elements' outer s, or in no orbital, as between the atoms. At the conduction-band bottom it is so large that the named shells are a poor description. Most metals' empty p shells aren't projected on, so their neighbours' counts and shares take in part of that weight.", "The remaining notes are on the crystal's structure and ground state.", "In r²SCAN, a gap as narrow as this crystal's is often half the real one, or less."]}, "run_times": {"this_property": ["Our DFT code, r²SCAN single point with density of states (8 atoms, 147 k-points, 1,176-point k-mesh for the density of states): 13 s on 16 vCPUs (Intel Xeon)."]}}